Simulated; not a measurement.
{"series": "Ions by the loss of X from CBrX3, in the gas", "what_changes": "the ligand X", "about": "These values are gathered from the members' own records, and the series may have further members that aren't given here. A pair of members is compared in the methods that have both. The methods disagree on it if two put it in opposite orders, each by more than any stated margin, and it's otherwise too close to tell if one is within that margin. Signs are counted likewise. A percentage is null where the mean size is within the margin. Agreement between methods doesn't show that they're right.", "quantities": [{"quantity": "the threshold at 0 K of dissociative attachment, with the electron on what is lost, in eV", "methods_and_checks": ["A threshold is the least energy that an electron has to bring for the parts at rest, with no barrier or resonance calculated, and a negative one means that the step gives out energy. Single points in PySCF, in a triple-zeta basis with diffuse functions (quadruple zeta for CCSD(T)), on ωB97X-D3(BJ) structures, with a shared spin–orbit shift and, unless the value is vertical, zero-point energy. A member may never have been made. Each ion has the lowest form that any start reached. Other isomers weren't searched for, and may lie lower. Thresholds of attachment aren't checked against measurements."], "members": [{"member": "e⁻ + CH3Br → CH2Br + H⁻ (X = H)", "ωB97M-V": 3.5, "PBE0-D3(BJ)": 3.53, "r²SCAN-D4": 3.36, "B2GP-PLYP-D3(BJ)": 3.68, "CCSD(T)": 3.54}, {"member": "e⁻ + CF3Br → CF2Br + F⁻ (X = F)", "ωB97M-V": 1.91, "PBE0-D3(BJ)": 1.83, "r²SCAN-D4": 1.77, "B2GP-PLYP-D3(BJ)": 1.73, "CCSD(T)": 1.86}, {"member": "e⁻ + CCl3Br → CCl2Br + Cl⁻ (X = Cl)", "ωB97M-V": -0.66, "PBE0-D3(BJ)": -0.74, "r²SCAN-D4": -0.86, "B2GP-PLYP-D3(BJ)": -0.7, "CCSD(T)": -0.62}, {"member": "e⁻ + CBrI3 → CBrI2 + I⁻ (X = I)", "ωB97M-V": -1.36, "PBE0-D3(BJ)": -1.45, "r²SCAN-D4": -1.64, "B2GP-PLYP-D3(BJ)": -1.24, "CCSD(T)": -1.35}], "agreement": {"margin": 0.05, "all methods": {"on_each_member's_sign": {"agree": 4, "disagree": 0}, "on_each_pair's_order": {"agree": 6, "disagree": 0}}, "PBE0-D3(BJ) against ωB97M-V": {"on_each_member's_sign": {"agree": 4, "disagree": 0}, "on_each_pair's_order": {"agree": 6, "disagree": 0}, "mean_difference": -0.055, "mean_absolute_difference_as_percent_of_the_mean_size": 3.8, "mean_absolute_difference_in_changes_between_members_as_percent_of_their_mean_size": 2.1}, "r²SCAN-D4 against ωB97M-V": {"on_each_member's_sign": {"agree": 4, "disagree": 0}, "on_each_pair's_order": {"agree": 6, "disagree": 0}, "mean_difference": -0.19, "mean_absolute_difference_as_percent_of_the_mean_size": 10.2, "mean_absolute_difference_in_changes_between_members_as_percent_of_their_mean_size": 2.8}, "B2GP-PLYP-D3(BJ) against ωB97M-V": {"on_each_member's_sign": {"agree": 4, "disagree": 0}, "on_each_pair's_order": {"agree": 6, "disagree": 0}, "mean_difference": 0.02, "mean_absolute_difference_as_percent_of_the_mean_size": 7.0, "mean_absolute_difference_in_changes_between_members_as_percent_of_their_mean_size": 7.2}, "CCSD(T) against ωB97M-V": {"on_each_member's_sign": {"agree": 4, "disagree": 0}, "on_each_pair's_order": {"agree": 6, "disagree": 0}, "mean_difference": 0.01, "mean_absolute_difference_as_percent_of_the_mean_size": 1.9, "mean_absolute_difference_in_changes_between_members_as_percent_of_their_mean_size": 1.7}}}, {"quantity": "the threshold at 0 K of dissociative ionisation, in eV", "methods_and_checks": ["A threshold is the least energy that an electron has to bring for the parts at rest, with no barrier or resonance calculated, and a negative one means that the step gives out energy. Single points in PySCF, in a triple-zeta basis with diffuse functions (quadruple zeta for CCSD(T)), on ωB97X-D3(BJ) structures, with a shared spin–orbit shift and, unless the value is vertical, zero-point energy. A member may never have been made. Each ion has the lowest form that any start reached. Other isomers weren't searched for, and may lie lower. The check that follows covers only the members that are marked as within it. On 16 measured thresholds of dissociative ionisation (of halomethanes, three hydrides and three carbonyls), ωB97M-V is off by a mean of 0.25 eV (2.1%), which passes the limit of 3% that was set beforehand, as do its trends."], "members": [{"member": "e⁻ + CH3Br → CH2Br⁺ + H + 2 e⁻ (X = H)", "note": "It's within the check.", "ωB97M-V": 12.82, "PBE0-D3(BJ)": 12.83, "r²SCAN-D4": 12.83, "B2GP-PLYP-D3(BJ)": 12.76, "CCSD(T)": 12.82}, {"member": "e⁻ + CF3Br → CF2Br⁺ + F + 2 e⁻ (X = F)", "note": "It's within the check.", "ωB97M-V": 13.51, "PBE0-D3(BJ)": 13.45, "r²SCAN-D4": 13.48, "B2GP-PLYP-D3(BJ)": 13.44, "CCSD(T)": 13.56}, {"member": "e⁻ + CCl3Br → CCl2Br⁺ + Cl + 2 e⁻ (X = Cl)", "note": "It's within the check.", "ωB97M-V": 10.84, "PBE0-D3(BJ)": 10.76, "r²SCAN-D4": 10.66, "B2GP-PLYP-D3(BJ)": 10.72, "CCSD(T)": 10.88}, {"member": "e⁻ + CBrI3 → CBrI2⁺ + I + 2 e⁻ (X = I)", "note": "It's within the check.", "ωB97M-V": 9.17, "PBE0-D3(BJ)": 9.11, "r²SCAN-D4": 8.9, "B2GP-PLYP-D3(BJ)": 9.14, "CCSD(T)": 9.15}], "agreement": {"margin": 0.05, "all methods": {"on_each_member's_sign": {"agree": 4, "disagree": 0}, "on_each_pair's_order": {"agree": 6, "disagree": 0}}, "PBE0-D3(BJ) against ωB97M-V": {"on_each_member's_sign": {"agree": 4, "disagree": 0}, "on_each_pair's_order": {"agree": 6, "disagree": 0}, "mean_difference": -0.0475, "mean_absolute_difference_as_percent_of_the_mean_size": 0.5, "mean_absolute_difference_in_changes_between_members_as_percent_of_their_mean_size": 1.8}, "r²SCAN-D4 against ωB97M-V": {"on_each_member's_sign": {"agree": 4, "disagree": 0}, "on_each_pair's_order": {"agree": 6, "disagree": 0}, "mean_difference": -0.117, "mean_absolute_difference_as_percent_of_the_mean_size": 1.1, "mean_absolute_difference_in_changes_between_members_as_percent_of_their_mean_size": 6.6}, "B2GP-PLYP-D3(BJ) against ωB97M-V": {"on_each_member's_sign": {"agree": 4, "disagree": 0}, "on_each_pair's_order": {"agree": 6, "disagree": 0}, "mean_difference": -0.07, "mean_absolute_difference_as_percent_of_the_mean_size": 0.6, "mean_absolute_difference_in_changes_between_members_as_percent_of_their_mean_size": 1.9}, "CCSD(T) against ωB97M-V": {"on_each_member's_sign": {"agree": 4, "disagree": 0}, "on_each_pair's_order": {"agree": 6, "disagree": 0}, "mean_difference": 0.0175, "mean_absolute_difference_as_percent_of_the_mean_size": 0.2, "mean_absolute_difference_in_changes_between_members_as_percent_of_their_mean_size": 1.7}}}, {"quantity": "the threshold at 0 K of dissociative attachment, with the electron on what remains, in eV", "methods_and_checks": ["A threshold is the least energy that an electron has to bring for the parts at rest, with no barrier or resonance calculated, and a negative one means that the step gives out energy. Single points in PySCF, in a triple-zeta basis with diffuse functions (quadruple zeta for CCSD(T)), on ωB97X-D3(BJ) structures, with a shared spin–orbit shift and, unless the value is vertical, zero-point energy. A member may never have been made. Each ion has the lowest form that any start reached. Other isomers weren't searched for, and may lie lower. Thresholds of attachment aren't checked against measurements."], "members": [{"member": "e⁻ + CH3Br → CH2Br⁻ + H (X = H)", "ωB97M-V": 3.36, "PBE0-D3(BJ)": 3.38, "r²SCAN-D4": 3.34, "B2GP-PLYP-D3(BJ)": 3.39, "CCSD(T)": 3.36}, {"member": "e⁻ + CF3Br → CF2Br⁻ + F (X = F)", "ωB97M-V": 2.92, "PBE0-D3(BJ)": 3.0, "r²SCAN-D4": 2.93, "B2GP-PLYP-D3(BJ)": 2.89, "CCSD(T)": 2.9}, {"member": "e⁻ + CCl3Br → CCl2Br⁻ + Cl (X = Cl)", "ωB97M-V": 0.83, "PBE0-D3(BJ)": 0.84, "r²SCAN-D4": 0.68, "B2GP-PLYP-D3(BJ)": 0.77, "CCSD(T)": 0.71}, {"member": "e⁻ + CBrI3 → CBrI2⁻ + I (X = I)", "ωB97M-V": -0.78, "PBE0-D3(BJ)": -0.75, "r²SCAN-D4": -1.0, "B2GP-PLYP-D3(BJ)": -0.66, "CCSD(T)": -0.86}], "agreement": {"margin": 0.05, "all methods": {"on_each_member's_sign": {"agree": 4, "disagree": 0}, "on_each_pair's_order": {"agree": 6, "disagree": 0}}, "PBE0-D3(BJ) against ωB97M-V": {"on_each_member's_sign": {"agree": 4, "disagree": 0}, "on_each_pair's_order": {"agree": 6, "disagree": 0}, "mean_difference": 0.035, "mean_absolute_difference_as_percent_of_the_mean_size": 1.8, "mean_absolute_difference_in_changes_between_members_as_percent_of_their_mean_size": 1.5}, "r²SCAN-D4 against ωB97M-V": {"on_each_member's_sign": {"agree": 4, "disagree": 0}, "on_each_pair's_order": {"agree": 6, "disagree": 0}, "mean_difference": -0.095, "mean_absolute_difference_as_percent_of_the_mean_size": 5.1, "mean_absolute_difference_in_changes_between_members_as_percent_of_their_mean_size": 5.7}, "B2GP-PLYP-D3(BJ) against ωB97M-V": {"on_each_member's_sign": {"agree": 4, "disagree": 0}, "on_each_pair's_order": {"agree": 6, "disagree": 0}, "mean_difference": 0.015, "mean_absolute_difference_as_percent_of_the_mean_size": 3.0, "mean_absolute_difference_in_changes_between_members_as_percent_of_their_mean_size": 4.1}, "CCSD(T) against ωB97M-V": {"on_each_member's_sign": {"agree": 4, "disagree": 0}, "on_each_pair's_order": {"agree": 6, "disagree": 0}, "mean_difference": -0.055, "mean_absolute_difference_as_percent_of_the_mean_size": 2.8, "mean_absolute_difference_in_changes_between_members_as_percent_of_their_mean_size": 2.9}}}]}